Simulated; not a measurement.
{"formula": "SnB2O3F2", "space_group": "P31m", "property": "band gap", "method": {"name": "HSE06, without phonons or spin–orbit coupling, but for the values that name the coupling", "program": "dft"}, "notes": ["HSE06's band edges were sought on its k-mesh, at points where the ground state's bands lie at or near their edges, and where its own levels pointed to a narrower gap. So a place that symmetry doesn't fix is usually taken from those bands, and is only rough.", "The change that spin–orbit coupling makes to the gap is from HSE06 made self-consistent with it.", "Coordinates of k are in the reciprocal axes of the conventional cell."], "structure": {"cell": {"a": 4.509, "c": 4.78}, "sites": [["Sn", "1a", 0, 0, 0], ["B", "2b", "1/3", "2/3", 0.3987], ["O", "3c", 0.3941, 0, 0.2948], ["F", "2b", "1/3", "2/3", 0.6945]], "relaxed_in": "r²SCAN", "starting_structure": "a calculated one from the Open Quantum Materials Database"}, "values": {"band_gap_eV": 5.75, "gap_type": "indirect", "valence_top_at": "near k = (0.67, −0.33, 0.15)", "conduction_bottom_at": "M", "least_direct_gap_eV": 5.96, "least_direct_gap_at": "M", "band_gap_with_spin_orbit_eV": 5.71, "least_direct_gap_with_spin_orbit_eV": 5.91}, "measured": ["Measured: band gap 5.1 eV (powder, UV-vis reflectance)."], "ground_state": {"method": "r²SCAN", "program": "dft", "energy_above_hull_meV_per_atom": 0, "band_gap_eV": 4.98, "band_gap_with_spin_orbit_eV": 4.93, "magnetic_order": "none"}, "notes_on_the_results": {"on_the_method": {"known_error": "In our tests on crystals other than halides to which it gave 4 to 6 eV, HSE06 missed 14 measured band gaps by 0.4 eV on average, nearly always too narrow, and 28 edges of absorption by as much, either way."}}, "run_times": {"this_property": ["HSE06 single point with band energies (8 atoms, 4×4×4 k-mesh, bands at 1 k-point): 7 s on 16 vCPUs (AMD EPYC).", "HSE06+SOC single point with band energies (8 atoms, 4×4×4 k-mesh, bands at 1 k-point): 36 s on 16 vCPUs (AMD EPYC).", "Together these used 11 vCPU-minutes."]}}